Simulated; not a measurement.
{"series": "recombinative desorption, as the site changes (reaction: Cl* + H* → HCl(g); crystal: Ge; face: (001)-2×1; cover of the other sites: none)", "what_changes": "the site", "about": "These values are gathered from the members' own records, and the series may have further members that aren't given here. A pair of members is compared in the methods that have both. The methods disagree on it if two put it in opposite orders, each by more than any stated margin, and it's otherwise too close to tell if one is within that margin. Signs are counted likewise. A percentage is null where the mean size is within the margin. Agreement between methods doesn't show that they're right.", "quantities": [{"quantity": "the barrier from the lowest earlier minimum on the surface to the saddle, in eV", "methods_and_checks": ["Plane-wave PAW DFT on slabs in the DFT code, with no zero-point terms. A learned potential proposed the structures, r²SCAN+rVV10 converged them, and any other method is a single point on those. This sort of step missed our check against measurements. Against 6 measured barriers to the desorption of H₂ from Si, Ge and diamond, and of HCl and HBr from Ge, with zero-point terms added and the lowest of our mechanisms for each, r²SCAN+rVV10 was off by 0.33 eV on average (15% of their mean size), and too high in 4. On the same structures the error was 0.34 eV (15%) in HSE06-D3(BJ), 0.43 eV (19%) in rev-vdW-DF2, 0.49 eV (21%) in RPBE. Of 8 differences over 0.3 eV between those cases, r²SCAN+rVV10 had the right sign in 8, and was off by 0.63 eV (39%) on average. Most of the references rest on desorption peaks with an assumed prefactor, and are uncertain by about 15%. The largest misses, on diamond, are each for one mechanism. RPBE has no dispersion term, so can put a state that dispersion binds, as it does a large adsorbed molecule, far too high. The methods' agreement is therefore also counted without it."], "members": [{"member": "at facing atoms of two dimer rows (Ge–Cl and Ge–H)", "r²SCAN+rVV10": 1.38, "HSE06-D3(BJ)": 1.37, "rev-vdW-DF2": 1.11, "RPBE": 1.18}, {"member": "at neighbouring atoms of two dimers in one row (Ge–Cl and Ge–H)", "r²SCAN+rVV10": 1.39, "HSE06-D3(BJ)": 1.38, "rev-vdW-DF2": 1.16, "RPBE": 1.2}, {"member": "at the two atoms of one dimer (Ge–Cl and Ge–H)", "r²SCAN+rVV10": 1.64, "HSE06-D3(BJ)": 1.63, "rev-vdW-DF2": 1.39, "RPBE": 1.41}], "agreement": {"margin": 0.03, "all methods but RPBE": {"on_each_member's_sign": {"agree": 3, "disagree": 0}, "on_each_pair's_order": {"agree": 2, "disagree": 0, "too_close_to_tell": 1}}, "all methods": {"on_each_member's_sign": {"agree": 3, "disagree": 0}, "on_each_pair's_order": {"agree": 2, "disagree": 0, "too_close_to_tell": 1}}, "HSE06-D3(BJ) against r²SCAN+rVV10": {"on_each_member's_sign": {"agree": 3, "disagree": 0}, "on_each_pair's_order": {"agree": 2, "disagree": 0, "too_close_to_tell": 1}, "mean_difference": -0.01, "mean_absolute_difference_as_percent_of_the_mean_size": 0.7, "mean_absolute_difference_in_changes_between_members_as_percent_of_their_mean_size": 0.0}, "rev-vdW-DF2 against r²SCAN+rVV10": {"on_each_member's_sign": {"agree": 3, "disagree": 0}, "on_each_pair's_order": {"agree": 2, "disagree": 0, "too_close_to_tell": 1}, "mean_difference": -0.25, "mean_absolute_difference_as_percent_of_the_mean_size": 17.0, "mean_absolute_difference_in_changes_between_members_as_percent_of_their_mean_size": 15.4}, "RPBE against r²SCAN+rVV10": {"on_each_member's_sign": {"agree": 3, "disagree": 0}, "on_each_pair's_order": {"agree": 2, "disagree": 0, "too_close_to_tell": 1}, "mean_difference": -0.207, "mean_absolute_difference_as_percent_of_the_mean_size": 14.1, "mean_absolute_difference_in_changes_between_members_as_percent_of_their_mean_size": 15.4}}}, {"quantity": "the largest rise on the whole way from the reactants to the products, any desorption included, in eV", "methods_and_checks": ["Plane-wave PAW DFT on slabs in the DFT code, with no zero-point terms. A learned potential proposed the structures, r²SCAN+rVV10 converged them, and any other method is a single point on those. This sort of step missed our check against measurements. Against 6 measured barriers to the desorption of H₂ from Si, Ge and diamond, and of HCl and HBr from Ge, with zero-point terms added and the lowest of our mechanisms for each, r²SCAN+rVV10 was off by 0.33 eV on average (15% of their mean size), and too high in 4. On the same structures the error was 0.34 eV (15%) in HSE06-D3(BJ), 0.43 eV (19%) in rev-vdW-DF2, 0.49 eV (21%) in RPBE. Of 8 differences over 0.3 eV between those cases, r²SCAN+rVV10 had the right sign in 8, and was off by 0.63 eV (39%) on average. Most of the references rest on desorption peaks with an assumed prefactor, and are uncertain by about 15%. The largest misses, on diamond, are each for one mechanism. RPBE has no dispersion term, so can put a state that dispersion binds, as it does a large adsorbed molecule, far too high. The methods' agreement is therefore also counted without it."], "members": [{"member": "at facing atoms of two dimer rows (Ge–Cl and Ge–H)", "r²SCAN+rVV10": 1.64, "HSE06-D3(BJ)": 1.55, "rev-vdW-DF2": 1.33, "RPBE": 1.18}, {"member": "at neighbouring atoms of two dimers in one row (Ge–Cl and Ge–H)", "r²SCAN+rVV10": 1.78, "HSE06-D3(BJ)": 1.71, "rev-vdW-DF2": 1.45, "RPBE": 1.2}, {"member": "at the two atoms of one dimer (Ge–Cl and Ge–H)", "r²SCAN+rVV10": 1.95, "HSE06-D3(BJ)": 1.9, "rev-vdW-DF2": 1.59, "RPBE": 1.41}], "agreement": {"margin": 0.03, "all methods but RPBE": {"on_each_member's_sign": {"agree": 3, "disagree": 0}, "on_each_pair's_order": {"agree": 3, "disagree": 0}}, "all methods": {"on_each_member's_sign": {"agree": 3, "disagree": 0}, "on_each_pair's_order": {"agree": 2, "disagree": 0, "too_close_to_tell": 1}}, "HSE06-D3(BJ) against r²SCAN+rVV10": {"on_each_member's_sign": {"agree": 3, "disagree": 0}, "on_each_pair's_order": {"agree": 3, "disagree": 0}, "mean_difference": -0.07, "mean_absolute_difference_as_percent_of_the_mean_size": 3.9, "mean_absolute_difference_in_changes_between_members_as_percent_of_their_mean_size": 12.9}, "rev-vdW-DF2 against r²SCAN+rVV10": {"on_each_member's_sign": {"agree": 3, "disagree": 0}, "on_each_pair's_order": {"agree": 3, "disagree": 0}, "mean_difference": -0.333, "mean_absolute_difference_as_percent_of_the_mean_size": 18.6, "mean_absolute_difference_in_changes_between_members_as_percent_of_their_mean_size": 16.1}, "RPBE against r²SCAN+rVV10": {"on_each_member's_sign": {"agree": 3, "disagree": 0}, "on_each_pair's_order": {"agree": 2, "disagree": 0, "too_close_to_tell": 1}, "mean_difference": -0.527, "mean_absolute_difference_as_percent_of_the_mean_size": 29.4, "mean_absolute_difference_in_changes_between_members_as_percent_of_their_mean_size": 38.7}}}, {"quantity": "the reaction energy, in eV", "methods_and_checks": ["Plane-wave PAW DFT on slabs in the DFT code, with no zero-point terms. A learned potential proposed the structures, r²SCAN+rVV10 converged them, and any other method is a single point on those. This sort of step missed our check against measurements. Against 6 measured barriers to the desorption of H₂ from Si, Ge and diamond, and of HCl and HBr from Ge, with zero-point terms added and the lowest of our mechanisms for each, r²SCAN+rVV10 was off by 0.33 eV on average (15% of their mean size), and too high in 4. On the same structures the error was 0.34 eV (15%) in HSE06-D3(BJ), 0.43 eV (19%) in rev-vdW-DF2, 0.49 eV (21%) in RPBE. Of 8 differences over 0.3 eV between those cases, r²SCAN+rVV10 had the right sign in 8, and was off by 0.63 eV (39%) on average. Most of the references rest on desorption peaks with an assumed prefactor, and are uncertain by about 15%. The largest misses, on diamond, are each for one mechanism. RPBE has no dispersion term, so can put a state that dispersion binds, as it does a large adsorbed molecule, far too high. The methods' agreement is therefore also counted without it."], "members": [{"member": "at facing atoms of two dimer rows (Ge–Cl and Ge–H)", "r²SCAN+rVV10": 1.64, "HSE06-D3(BJ)": 1.55, "rev-vdW-DF2": 1.33, "RPBE": 0.99}, {"member": "at neighbouring atoms of two dimers in one row (Ge–Cl and Ge–H)", "r²SCAN+rVV10": 1.78, "HSE06-D3(BJ)": 1.71, "rev-vdW-DF2": 1.45, "RPBE": 1.13}, {"member": "at the two atoms of one dimer (Ge–Cl and Ge–H)", "r²SCAN+rVV10": 1.95, "HSE06-D3(BJ)": 1.9, "rev-vdW-DF2": 1.59, "RPBE": 1.29}], "agreement": {"margin": 0.03, "all methods but RPBE": {"on_each_member's_sign": {"agree": 3, "disagree": 0}, "on_each_pair's_order": {"agree": 3, "disagree": 0}}, "all methods": {"on_each_member's_sign": {"agree": 3, "disagree": 0}, "on_each_pair's_order": {"agree": 3, "disagree": 0}}, "HSE06-D3(BJ) against r²SCAN+rVV10": {"on_each_member's_sign": {"agree": 3, "disagree": 0}, "on_each_pair's_order": {"agree": 3, "disagree": 0}, "mean_difference": -0.07, "mean_absolute_difference_as_percent_of_the_mean_size": 3.9, "mean_absolute_difference_in_changes_between_members_as_percent_of_their_mean_size": 12.9}, "rev-vdW-DF2 against r²SCAN+rVV10": {"on_each_member's_sign": {"agree": 3, "disagree": 0}, "on_each_pair's_order": {"agree": 3, "disagree": 0}, "mean_difference": -0.333, "mean_absolute_difference_as_percent_of_the_mean_size": 18.6, "mean_absolute_difference_in_changes_between_members_as_percent_of_their_mean_size": 16.1}, "RPBE against r²SCAN+rVV10": {"on_each_member's_sign": {"agree": 3, "disagree": 0}, "on_each_pair's_order": {"agree": 3, "disagree": 0}, "mean_difference": -0.653, "mean_absolute_difference_as_percent_of_the_mean_size": 36.5, "mean_absolute_difference_in_changes_between_members_as_percent_of_their_mean_size": 3.2}}}]}